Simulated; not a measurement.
{"formula": "Nb2PtTe6", "space_group": "C2/m", "property": "Bader charges", "method": {"name": "r²SCAN+rVV10, with Bader's analysis of the density", "program": "our DFT code", "known_error": "In our tests on over 100 crystals, our DFT code's and VASP's mean charges of an element differed by 0.01 e in the median, and by about 0.3 e at most, in perchlorates, where our DFT code's match a calculation with all the electrons."}, "notes": ["Sites are numbered by element in the order of the structure's list, and are given only where an element's atoms differ by 0.05 e or more.", "A Bader charge is not an oxidation state: in a salt it's usually smaller, and in an alloy it also counts how the atoms share the space.", "Our own script averages the atoms' charges, and gives any maximum of the density on a bond between two like atoms of a non-metal or metalloid to those atoms.", "Electrons between the atoms, as in an electride, count as an atom's unless the density has a maximum there.", "The values leave out spin–orbit coupling."], "structure": {"cell": {"a": 13.77, "b": 3.573, "c": 11.277, "beta": 117.6}, "sites": [["Pt", "2a", 0, 0, 0], ["Nb", "4i", 0.3286, 0, 0.7164], ["Te", "4i", 0.0017, 0, 0.7676], ["Te", "4i", 0.2146, 0, 0.1219], ["Te", "4i", 0.3368, 0, 0.4594]], "relaxed_in": "r²SCAN+rVV10", "starting_structure": "a calculated one, made by putting other elements into a structure from the Materials Project or the Crystallography Open Database and relaxing it with the learned potential PET-OMat"}, "values": {"mean_charges_e": {"Pt": -0.46, "Nb": 1.26, "Te": -0.34}, "charges_of_unlike_sites_e": {"Te1": -0.27, "Te2": -0.28, "Te3": -0.48}, "mean_basin_volumes_Å3": {"Pt": 23.2, "Nb": 15.0, "Te": 32.1}}, "ground_state": {"method": "r²SCAN+rVV10", "program": "our DFT code", "energy_above_hull_meV_per_atom": 38, "magnetic_order": "none"}, "run_times": {"this_property": ["Our DFT code, r²SCAN+rVV10 single point with Bader charges (9 atoms, 400 k-points): 17 s on 16 vCPUs (AMD EPYC)."]}}